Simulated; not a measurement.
{"formula": "Zr5Si", "space_group": "Cmmm", "property": "optical response and colour of a metal", "method": {"name": "r²SCAN", "program": "dft", "known_error": "In our tests on 21 metals, its reflectance near 633 nm missed the measured one by 4 percentage points in the median, but by 19 to 28 in copper, TiN and AuAl₂, and in an earlier test by 38 in VN."}, "notes": ["The spectrum is that of independent particles, without local fields or spin–orbit coupling. The free electrons' damping isn't calculated, but taken as 0.1 eV. The transitions between bands are smeared by 0.1 eV, and their lifetimes, which would smooth peaks and dips, are left out.", "A reflectance is a flat surface's at normal incidence, and the colour is that of its mirror reflection in daylight. They and ε are means over polarisations. The film is free-standing and has that mean ε, and the sunlight is AM1.5G. The sphere is far smaller than the wavelength, and a value for a range is a mean over photon energy.", "The lowest plasmon is taken as the first energy at which ε₁ rises through zero with an ε₂ under 2, or under 5 if that zero is sharp. The strongest peak of energy loss can lie far higher. Over 8 eV ε₁ often grazes zero, so the plasmon can be many eV wide, and another zero could have counted. Its energy hasn't been tested against measurement."], "caution": "The crystal's structure or ground state is in some doubt; see the notes after the results.", "structure": {"cell": {"a": 4.255, "b": 14.072, "c": 4.229}, "sites": [["Zr", "2a", 0, 0, 0], ["Zr", "4i", 0, 0.3498, 0], ["Zr", "4j", 0, 0.1536, 0.5], ["Si", "2c", 0.5, 0, 0.5]], "relaxed_in": "r²SCAN", "starting_structure": "a calculated one from the Alexandria database"}, "values": {"unscreened_plasma_energy_of_free_electrons_eV": 3.74, "least_unscreened_plasma_energy_over_polarisations_eV": 2.23, "polarisation_of_plasmon_and_onset": "along c", "lowest_plasmon_eV": 16.56, "interband_onset_eV": null, "reflectance_percent": {"450 nm": 52, "550 nm": 57, "633 nm": 59, "650 nm": 59}, "permittivity_at_633_nm": {"ε1": -2.3, "ε2": 25}, "interband_ε2": {"0.5 eV": 70, "0.75 eV": 53, "1 eV": 40, "1.25 eV": 34, "1.5 eV": 30, "2 eV": 25, "3 eV": 17, "5 eV": 9.3}, "plasmonic_quality_−ε1/ε2_at_633_nm": 0.09, "colour_CIELAB": {"L*": 80, "a*": 0, "b*": 4, "C*": 4}, "sunlight_absorbed_by_an_opaque_piece_percent": 39, "daylight_through_a_10_nm_film_percent": 20, "width_of_hyperbolic_range_eV": 0.0, "absorption_of_a_small_sphere_in_water_um2_per_um3": {"400 to 700 nm": 14, "700 to 1350 nm": 4.5}, "mean_interband_ε2_from_800_to_2500_nm": 43}, "ground_state": {"method": "r²SCAN", "program": "dft", "energy_above_hull_meV_per_atom": 198, "magnetic_order": "none", "kind_of_order_is_decided_in_this_method": false}, "notes_on_the_results": {"notes": ["The free electrons' plasma energy is 3.74 eV (4.2 along a, 2.2 along b and 4.4 along c). The plasmon is given for light polarised along c, where the crystal conducts best. With the transitions between bands, the lowest plasmon lies at 16.56 eV, where that polarisation's ε₁ rises through zero and ε₂, with the free electrons' part, is 0.35.", "For light polarised along c, the ε₂ of the transitions between bands is already over 1 at 0.3 eV, the lowest energy that is looked at, so no onset is given. A clear window, in which it stays under 1 just above the plasmon, is looked for only where the plasmon lies under 5 eV.", "At 633 nm, depending on the polarisation, it reflects 58% along a, 62% along b and 57% along c, a contrast of 6 points by the unrounded values.", "The absorption of a small sphere of it in water has no strong, clear peak between 0.5 and 5 eV, but rises to 56 μm² per μm³ by 5 eV. The sphere's plasmon needs ε₁ near −3.5 and a small ε₂.", "From 0.37 eV to 1.14 eV, ε₁ is negative for one polarisation and positive for another, and that is the widest of several such stretches. But to count as hyperbolic it has to be larger in size than ε₂ in both, and no such range is 0.05 eV wide. Within that stretch it comes nearest at 0.92 eV, where ε is −14 + 42i along a, 11 + 50i along b and −20 + 38i along c.", "The remaining notes are on the crystal's structure and ground state.", "The magnetic order is undecided, since the lowest states are too close to rank with confidence."]}, "run_times": {"this_property": ["r²SCAN single point with independent-particle optics (6 atoms, 450 k-points, 95 bands, k·p interpolation between the k-points): 44 s on 4 vCPUs (AMD EPYC)."]}}